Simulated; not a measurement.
{"formula": "NaHf2VF11", "space_group": "C2/m", "property": "infrared spectrum", "method": {"name": "r²SCAN+U (U = 1 eV on V), from the harmonic vibrations at Γ and the Born charges, with those charges from Berry phases, and with the electronic permittivity in HSE06", "program": "dft", "known_error": "In our tests of r²SCAN on 200 measured infrared and Raman lines of 41 crystals, half of the frequencies were within 1.6% and nine in ten within 7%, soft ones worst, but no intensity was compared with a measurement; none of those tests was on a magnet."}, "notes": ["In our tests HSE06's electronic permittivity was 5% below the measured one in MnO, and 7 to 25% below PBEsol+U's in four oxides.", "By symmetry, the optical modes are 10Ag + 8Bg, seen in Raman spectra alone; and 9Au + 15Bu, seen in infrared spectra alone.", "Only a few kinds of bond are examined in naming a mode's motion, so it may also stretch others.", "The lines are at their harmonic, transverse frequencies, and a negative one is imaginary. Stability away from Γ wasn't calculated. Intensities are areas, averaged over directions and for a mole of the formula as it's written. A relative one has the largest as 100, and is null where symmetry forbids the line. Brackets give the direction of the field that is absorbed. Only the main shares of the kinetic energy are given.", "The values leave out spin–orbit coupling.", "The remaining notes are on the crystal's structure and ground state.", "In our tests on five chlorides and bromides, the gap in r²SCAN with a U was up to 1.5 eV too narrow. We have tested no fluoride, whose gap may be several eV too narrow.", "r²SCAN+U can choose the wrong magnetic order, or give one to a crystal that really has none."], "caution": "Some of these results are doubtful; see the notes after them.", "values": {"infrared_active_lines": 24, "strongest_line_cm-1": null, "as_calculated_for_the_unstable_structure": {"strongest_line_cm-1": 517, "its_intensity_km_per_mol": 958, "total_intensity_km_per_mol": 4224, "highest_polar_longitudinal_frequency_cm-1": 653, "lines": [{"frequency_cm-1": -42, "symmetry": "Bu (⊥ b)", "relative_intensity": 4, "raman_active": false, "kinetic_energy": "Na 88%"}, {"frequency_cm-1": 25, "symmetry": "Bg", "relative_intensity": null, "raman_active": true, "kinetic_energy": "F 100%"}, {"frequency_cm-1": 54, "symmetry": "Bu (⊥ b)", "relative_intensity": 4, "raman_active": false, "kinetic_energy": "F 92%"}, {"frequency_cm-1": 81, "symmetry": "Ag", "relative_intensity": null, "raman_active": true, "kinetic_energy": "F 69%, Hf 31%"}, {"frequency_cm-1": 88, "symmetry": "Bg", "relative_intensity": null, "raman_active": true, "kinetic_energy": "F 89%"}, {"frequency_cm-1": 102, "symmetry": "Au (∥ b)", "relative_intensity": 1, "raman_active": false, "kinetic_energy": "F 97%"}, {"frequency_cm-1": 118, "symmetry": "Bg", "relative_intensity": null, "raman_active": true, "kinetic_energy": "F 56%, Hf 44%"}, {"frequency_cm-1": 120, "symmetry": "Bu (⊥ b)", "relative_intensity": 0, "raman_active": false, "kinetic_energy": "F 96%"}, {"frequency_cm-1": 128, "symmetry": "Au (∥ b)", "relative_intensity": 0, "raman_active": false, "kinetic_energy": "F 91%"}, {"frequency_cm-1": 136, "symmetry": "Ag", "relative_intensity": null, "raman_active": true, "kinetic_energy": "F 80%, Hf 20%"}, {"frequency_cm-1": 138, "symmetry": "Bu (⊥ b)", "relative_intensity": 24, "raman_active": false, "kinetic_energy": "F 77%, Hf 21%"}, {"frequency_cm-1": 155, "symmetry": "Ag", "relative_intensity": null, "raman_active": true, "kinetic_energy": "F 67%, Hf 33%"}, {"frequency_cm-1": 156, "symmetry": "Au (∥ b)", "relative_intensity": 19, "raman_active": false, "kinetic_energy": "F 82%"}, {"frequency_cm-1": 169, "symmetry": "Bg", "relative_intensity": null, "raman_active": true, "kinetic_energy": "F 75%, Hf 25%"}, {"frequency_cm-1": 196, "symmetry": "Bu (⊥ b)", "relative_intensity": 6, "raman_active": false, "kinetic_energy": "F 55%, V 30%"}, {"frequency_cm-1": 200, "symmetry": "Ag", "relative_intensity": null, "raman_active": true, "kinetic_energy": "F 75%, Hf 25%"}, {"frequency_cm-1": 216, "symmetry": "Au (∥ b)", "relative_intensity": 0, "raman_active": false, "kinetic_energy": "F 70%, Na 19%"}, {"frequency_cm-1": 217, "symmetry": "Bu (⊥ b)", "relative_intensity": 17, "raman_active": false, "kinetic_energy": "F 73%"}, {"frequency_cm-1": 230, "symmetry": "Ag", "relative_intensity": null, "raman_active": true, "kinetic_energy": "Hf 65%, F 35%"}, {"frequency_cm-1": 235, "symmetry": "Bg", "relative_intensity": null, "raman_active": true, "kinetic_energy": "F 90%"}, {"frequency_cm-1": 235, "symmetry": "Au (∥ b)", "relative_intensity": 0, "raman_active": false, "kinetic_energy": "F 42%, Na 36%, V 21%"}, {"frequency_cm-1": 236, "symmetry": "Bu (⊥ b)", "relative_intensity": 8, "raman_active": false, "kinetic_energy": "F 88%"}, {"frequency_cm-1": 248, "symmetry": "Bu (⊥ b)", "relative_intensity": 0, "raman_active": false, "kinetic_energy": "Na 73%"}, {"frequency_cm-1": 249, "symmetry": "Bg", "relative_intensity": null, "raman_active": true, "kinetic_energy": "F 98%"}, {"frequency_cm-1": 289, "symmetry": "Bu (⊥ b)", "relative_intensity": 3, "raman_active": false, "kinetic_energy": "V 65%, F 16%"}, {"frequency_cm-1": 290, "symmetry": "Au (∥ b)", "relative_intensity": 0, "raman_active": false, "kinetic_energy": "V 43%, Na 24%, Hf 18%"}, {"frequency_cm-1": 294, "symmetry": "Ag", "relative_intensity": null, "raman_active": true, "kinetic_energy": "F 88%"}, {"frequency_cm-1": 327, "symmetry": "Bu (⊥ b)", "relative_intensity": 36, "raman_active": false, "kinetic_energy": "V 52%, F 45%"}, {"frequency_cm-1": 353, "symmetry": "Au (∥ b)", "relative_intensity": 17, "raman_active": false, "kinetic_energy": "F 93%"}, {"frequency_cm-1": 391, "symmetry": "Au (∥ b)", "relative_intensity": 15, "raman_active": false, "kinetic_energy": "F 88%"}, {"frequency_cm-1": 403, "symmetry": "Bg", "relative_intensity": null, "raman_active": true, "kinetic_energy": "F 97%", "motion": "stretches Hf–F"}, {"frequency_cm-1": 413, "symmetry": "Bu (⊥ b)", "relative_intensity": 49, "raman_active": false, "kinetic_energy": "F 96%", "motion": "stretches Hf–F"}, {"frequency_cm-1": 459, "symmetry": "Au (∥ b)", "relative_intensity": 85, "raman_active": false, "kinetic_energy": "F 90%", "motion": "stretches Hf–F and V–F"}, {"frequency_cm-1": 475, "symmetry": "Bg", "relative_intensity": null, "raman_active": true, "kinetic_energy": "F 95%", "motion": "stretches Hf–F"}, {"frequency_cm-1": 489, "symmetry": "Bu (⊥ b)", "relative_intensity": 10, "raman_active": false, "kinetic_energy": "F 96%", "motion": "stretches Hf–F"}, {"frequency_cm-1": 498, "symmetry": "Ag", "relative_intensity": null, "raman_active": true, "kinetic_energy": "F 98%", "motion": "stretches Hf–F and V–F"}, {"frequency_cm-1": 517, "symmetry": "Bu (⊥ b)", "relative_intensity": 100, "raman_active": false, "kinetic_energy": "F 90%", "motion": "stretches Hf–F and V–F"}, {"frequency_cm-1": 524, "symmetry": "Ag", "relative_intensity": null, "raman_active": true, "kinetic_energy": "F 96%", "motion": "stretches Hf–F"}, {"frequency_cm-1": 551, "symmetry": "Bu (⊥ b)", "relative_intensity": 34, "raman_active": false, "kinetic_energy": "F 94%", "motion": "stretches Hf–F"}, {"frequency_cm-1": 570, "symmetry": "Ag", "relative_intensity": null, "raman_active": true, "kinetic_energy": "F 91%", "motion": "stretches Hf–F"}, {"frequency_cm-1": 617, "symmetry": "Ag", "relative_intensity": null, "raman_active": true, "kinetic_energy": "F 100%", "motion": "stretches Hf–F"}, {"frequency_cm-1": 638, "symmetry": "Bu (⊥ b)", "relative_intensity": 6, "raman_active": false, "kinetic_energy": "F 97%", "motion": "stretches Hf–F"}]}}, "structure": {"cell": {"a": 9.158, "b": 6.755, "c": 7.754, "beta": 116.2}, "sites": [["Na", "2a", 0, 0, 0], ["Hf", "4i", 0.4967, 0, 0.7664], ["V", "2c", 0, 0, 0.5], ["F", "2d", 0, 0.5, 0.5], ["F", "4g", 0, 0.3303, 0], ["F", "4i", 0.2523, 0, 0.649], ["F", "4i", 0.2661, 0, 0.1072], ["F", "8j", 0.0127, 0.2078, 0.3072]], "relaxed_in": "r²SCAN+U (U = 1 eV on V)", "starting_structure": "a measured one from the Crystallography Open Database"}, "ground_state": {"method": "r²SCAN+U", "program": "dft", "energy_above_hull_meV_per_atom": 0, "magnetic_order": "antiferromagnetic"}, "notes_on_the_results": {"notes": ["The second strongest line, at 459 cm⁻¹, is 85% as strong as the strongest, so a small error could make them change places. No line or strength counts as a value, since the structure is unstable.", "The Born charges, as means over directions and each element's atoms, are 1.17 for Na, 4.60 for Hf, 2.21 for V and −1.14 for F. A line's dipole needn't follow from the mean Born charges, since their principal values run from −2.60 to −0.50 for F.", "An imaginary frequency means that in r²SCAN+U the crystal would distort along that vibration. Moving the atoms along the vibration at 42i cm⁻¹ would lower the space group to Cm."]}, "run_times": {"this_property": ["r²SCAN+U finite-difference Γ-point phonons with their ground state (30 atoms, 36 k-points, spin-polarised): 22 min on 16 vCPUs (Intel Xeon).", "r²SCAN+U single point with Berry-phase polarisation, 28 runs (30 atoms, 100 k-points, spin-polarised): 32 s to 4.8 min each on 16 vCPUs, summing to 47 min.", "HSE06 single point (30 atoms, 15 k-points, spin-polarised): 72 s on 16 vCPUs (AMD EPYC).", "HSE06 DFPT permittivity and Born charges with their ground state (30 atoms, 15 k-points, further k-points of its own for the field's response, spin-polarised): 6.4 min on 32 vCPUs (AMD EPYC).", "Together these used 22 vCPU-hours."]}}